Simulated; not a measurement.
{"step": "TiI* → Ti* + I*", "face": "TiSi(210)", "about": "Part of a network of reactions for the thermal atomic layer deposition of TiSi on itself. The slab was cut from the crystal at rev-vdW-DF2's lattice (a = 6.520, b = 3.632, c = 4.994 Å), and is 8.2 Å thick, with its lowest 56% of atoms held and Si outermost. In rev-vdW-DF2 it had the lowest surface energy of 38 endings of 9 low-index faces that aren't polar, each in its smallest cell, at chemical potentials midway between those of the film's equilibria with its two neighbouring solids. In rev-vdW-DF2's tests of this slab with Cl, CO and an adatom, a finer k-mesh than the energies' moved an energy of adsorption by up to 0.005 eV (0.3%), a wider cell (where the site was the same) by 0.006 eV (0.4%), and more held layers by 0.03 eV (1.6%), where the percentages are of those energies' mean size.", "method": "Plane-wave PAW DFT in our DFT code. rev-vdW-DF2 made the structures and vibrations, from starts that learned potentials proposed, and r²SCAN+rVV10, optB88-vdW and RPBE are single points on those structures. optB88-vdW is close kin to rev-vdW-DF2, so their agreement shows little, and RPBE has no dispersion, so it binds large fragments too weakly. A star marks what is adsorbed. Each fragment is alone in its cell on a clean face, where a film that grows is crowded and rough. Energies are electronic, with no zero-point energy unless they say so. The slab is Ti32Si32, with its lowest 36 atoms held, in a cell of 0.97 nm² by 25 Å, with a dipole correction. Its k-mesh is 2×2 shifted for structures and 3×3 shifted for energies, which are extrapolated from a Gaussian smearing of 0.2 eV. Each energy had a search for lower electronic states. rev-vdW-DF2's also tested for a magnet, and the other methods have spin only where it found one. Wavenumbers are with the slab held still, so by the reduced mass the stretch of a bond to one of its atoms is too low, by up to about half where that atom is much the lighter. Reactants and products are each at their lowest found, and apart, from runs that aren't among those timed here. Atoms count as bonded within 1.22 times the sum of their covalent radii plus 0.1 Å, and hollows of different stacking aren't told apart.", "search": "The learned potential PET-MAD began 18 scans and 40 guesses with the bonds half made, and refined the lowest, which it also tried at 24 other places. Another learned potential climbed from 32 copies of the lowest tops. DFT tried 4 of the lowest paths, and a lower one may exist. Moves between sites and conformers are taken to be faster than the step. One calculator jumped between all these structures, which is the likely cause of any warning on its trajectory's energy.", "known_errors": ["Against 15 barriers of small molecules on Ru, Rh, Ir and NiAl, derived from measurements (three are those of functionals that match molecular beams, one of them RPBE), the mean absolute error was 0.41 eV (46% of the mean size) in rev-vdW-DF2, 0.50 (55%) in r²SCAN+rVV10, 0.35 (39%) in optB88-vdW and 0.16 (18%) in RPBE. On average rev-vdW-DF2 put the 7 from the gas 0.56 eV (77%) too low, the 5 splittings on the surface 0.29 eV (31%) too low and the 3 recombinations 0.28 eV (22%) too high. In rev-vdW-DF2, 29 differences between them of over 0.2 eV (0.87 on average) were 58% off, and 86% had the right sign. So rev-vdW-DF2 missed our pass mark (0.2 eV and 25%, with differences under 50% off and 85% right in sign). RPBE met it. Trends between faces are barely tested. No measured case had a halogen, a precursor or a large ligand, or was on Mo or a silicide.", "In all 26 whole reactions that were checked against tabulated enthalpies (of metal halides, carbonyls and RuO₄), all four methods put the way from the gaseous precursor to the film too far uphill, by a mean 1.6 to 1.9 eV a molecule (47% to 57% of the mean size). Their spread doesn't show this error, and how it's shared among the steps is unknown.", "A random 162 steps were searched again on PET-MAD alone, about three times as hard and from another seed. In rev-vdW-DF2 its top was over 0.1 eV lower (about 14% of a typical barrier) in 24, and that much higher in 11. Only 10 of the lower ones were converged saddles that lead to the products, and those were at most 0.5 eV lower.", "As a test of the program alone, VASP made r²SCAN+rVV10 single points on the same structures for 1099 steps of smaller fragments without spin. Its barriers differed from our DFT code's by a mean 0.004 eV (0.6% of their mean size), and by at most 0.03."], "outcome": "The top is a saddle that was converged on DFT's forces, with a negative curvature along its mode. DFT relaxations from its two sides gave the structures before and after it. Those could stop at 0.05 eV/Å, so either may be a shelf and no true minimum.", "top_above_the_reactants_eV": {"rev-vdW-DF2": 0.96, "r²SCAN+rVV10": 1.08, "optB88-vdW": 0.96, "RPBE": 1.05, "range": "0.12 eV, 12% of their mean size (0.12 eV without RPBE)"}, "reaction_energy_eV": {"rev-vdW-DF2": 1.01, "r²SCAN+rVV10": 1.16, "optB88-vdW": 1.04, "RPBE": 1.16, "range": "0.15 eV, 14% of their mean size (0.15 eV without RPBE)", "signs": "agree"}, "rates": {"about": "By transition-state theory, at kT/h over the highest in free energy of the top and the two sides, with no tunnelling, diffusion or count of equivalent paths. Where two fragments meet, a constant is per site, and is to be multiplied by both coverages. The adsorbate's atoms vibrate harmonically on a rigid slab, with imaginary modes and those under 50 cm⁻¹ raised to that, which understates the entropy of what is loosely bound.", "°C": [200, 300, 400], "forward": {"rev-vdW-DF2_zero_point_change_to_the_top_eV": -0.01, "rev-vdW-DF2_prefactor_over_the_top_at_300_°C_per_s": "1.6e+12", "log10_rate_constant_per_s": {"rev-vdW-DF2": [2.1, 3.8, 5.1], "r²SCAN+rVV10": [0.7, 2.8, 4.2], "optB88-vdW": [2.0, 3.8, 5.1], "RPBE": [0.7, 2.9, 4.4], "range": [1.4, 1.0, 0.9], "range_without_RPBE": [1.4, 1.0, 0.9]}}, "backward": {"rev-vdW-DF2_zero_point_change_to_the_top_eV": 0.0, "rev-vdW-DF2_prefactor_over_the_top_at_300_°C_per_s": "1.4e+12", "log10_rate_constant_per_s": {"rev-vdW-DF2": [12.7, 12.6, 12.6], "r²SCAN+rVV10": [13.0, 12.9, 12.8], "optB88-vdW": [13.0, 12.9, 12.8], "RPBE": [13.0, 13.1, 13.0], "range": [0.3, 0.5, 0.4], "range_without_RPBE": [0.3, 0.3, 0.2]}}}, "in_rev-vdW-DF2": {"apart": {"TiI*": "Ti to 3 Si and 3 Ti; I to 1 Ti", "Ti*": "Ti to 3 Si and 2 Ti", "I*": "I to 2 Ti"}, "along_the_path": {"before": {"eV_against_the_top_on_the_structures_mesh": -0.79, "parting_Ti1–I2_Å": 2.7, "bonded": "Ti to 3 Si and 2 Ti; I to 1 Ti"}, "top": {"eV_against_the_top_on_the_structures_mesh": 0.0, "parting_Ti1–I2_Å": 5.02, "bonded": "Ti to 3 Si and 2 Ti; I to 1 Ti"}, "after": {"eV_against_the_top_on_the_structures_mesh": -0.03, "parting_Ti1–I2_Å": 5.42, "bonded": "Ti to 3 Si and 2 Ti; I to 2 Ti"}}, "at_the_top": {"bonds_to_the_slab_Å": {"Ti1–Si(s)": [2.53, 2.78, 3.13], "Ti1–Ti(s)": [2.58, 2.64], "I2–Ti(s)": [2.76]}, "bader_charge_e": 0.19, "bader_charges_e": {"Ti1": 0.71, "I2": -0.52}, "work_function_eV": {"clean": 4.59, "with_it": 4.31}, "d_band_centre_of_the_bonded_atoms_when_clean_eV": 1.03, "moment_of_the_cell_μB": 1.53, "largest_move_of_a_slab_atom_Å": 0.21, "wavenumbers_cm-1": "20i 38 88 108 112 238", "structure_Å": "Ti1 0.00 0.00 1.24; I2 4.04 2.81 2.24; Si(s) -1.39 0.14 -0.87; Ti(s) 0.90 1.32 -0.86; Ti(s) 0.34 -1.87 -0.50; Si(s) -2.21 -1.90 0.11; Si(s) 2.44 -0.57 0.06; Ti(s) 4.13 1.56 -0.21"}}, "notes": ["In rev-vdW-DF2, r²SCAN+rVV10, optB88-vdW, RPBE the top lies below the reactants or the products, so the barrier is only the rise to the higher of those."], "run_times": ["a search for a fragment's poses with the learned potential PET-MAD (66 atoms): 145 s on 16 vCPUs (Intel Xeon).", "a search for a step's saddles with the learned potential PET-MAD (66 atoms): 1,126 s on 16 vCPUs (Intel Xeon).", "rev-vdW-DF2 search for a saddle and its ends in our DFT code, with the learned potential PET-MAD choosing the steps, 2 runs (66 atoms): 506 to 1,420 s each on 16 vCPUs (AMD EPYC, Intel Xeon).", "rev-vdW-DF2 relaxation of a slab in our DFT code (64 atoms): 52 s on 16 vCPUs (Intel Xeon).", "rev-vdW-DF2 single point on a slab in our DFT code, with a search for lower electronic states, 3 runs (64 to 66 atoms): 60 to 227 s each on 16 vCPUs (AMD EPYC, Intel Xeon).", "r²SCAN+rVV10 single point on a slab in our DFT code, with a search for lower electronic states, 2 runs (64 to 66 atoms): 296 to 346 s each on 16 vCPUs (AMD EPYC, Intel Xeon).", "optB88-vdW single point on a slab in our DFT code, with a search for lower electronic states, 2 runs (64 to 66 atoms): 72 to 142 s each on 16 vCPUs (AMD EPYC, Intel Xeon).", "RPBE single point on a slab in our DFT code, with a search for lower electronic states, 2 runs (64 to 66 atoms): 32 to 134 s each on 16 vCPUs (AMD EPYC, Intel Xeon).", "searches for saddles and their ends with a learned potential, and not DFT (66 atoms): 17 s on one shared H100.", "rev-vdW-DF2 force constants of an adsorbate by finite differences in our DFT code (66 atoms): 158 s on 16 vCPUs (AMD EPYC)."]}